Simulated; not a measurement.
{"formula": "YBO2Se", "space_group": "Cmc2_1", "property": "doping limits", "method": {"name": "r²SCAN supercells of the charged native defects, at one k-point, corrected for their size, and set against HSE06's band edges", "program": "VASP 6.6.1, with our DFT code for the band edges and the permittivity, and pydefect 0.10.1 for the correction", "known_error": "Where two crystals' limits differed by 0.75 eV or more, the one with the lower value had reached the higher measured carrier density in 26 of 26 p-type pairs, mostly against three oxides, and 36 of 47 n-type ones, and in wide gaps the limits can be too hopeful by 0.7 eV or more."}, "notes": ["A limit is the Fermi level at which the first of these native defects costs nothing, and says nothing of whether a dopant dissolves or is shallow.", "Aligned by the mean electrostatic potential, HSE06's valence-band top lies 0.30 eV below r²SCAN's, and its conduction-band bottom 0.21 eV above r²SCAN's, whose gap is 2.78 eV with the supercell's settings. HSE06 can make a gap this wide too narrow, and both limits too hopeful. In our tests the limits were up to 0.7 eV too hopeful in main-group oxides and nitrides, and the gaps fell shortest in salts, while those of titanates and a tantalate were about right. The chemical potentials are bounded by the crystal's competing phases, calculated in our DFT code with r²SCAN at 0 K, and by O₂ at 1000 K and 1 bar, with free energies from CODATA and the NIST-JANAF tables. Any lower form of its own formula is ignored.", "The remaining notes are on the crystal's structure and ground state.", "The gap in r²SCAN is typically 20 to 30% too narrow, by our tests."], "values": {"host_band_gap_eV": 3.28, "p_type_limit_above_valence_band_eV": null, "n_type_limit_below_conduction_band_eV": null, "growth_for_these_limits": "the best for each doping"}, "structure": {"cell": {"a": 5.635, "b": 16.49, "c": 4.18}, "sites": [["Y", "4a", 0, 0.1805, 0], ["B", "4a", 0, 0.0403, 0.4118], ["O", "4a", 0, 0.0315, 0.0808], ["O", "4a", 0, 0.116, 0.5155], ["Se", "4a", 0, 0.31, 0.5076]], "relaxed_in": "r²SCAN", "starting_structure": "a calculated one from the Open Quantum Materials Database"}, "ground_state": {"method": "r²SCAN", "program": "our DFT code", "energy_above_hull_meV_per_atom": 0, "magnetic_order": "none"}, "notes_on_the_results": {"notes": ["The limits are from vacancies of Y, B, O and Se; interstitial Y, B, O and Se; the antisites O on Y, O on B, Se on Y, Se on B, Y on O, Y on Se, B on O and B on Se. Net charges are in brackets, with any spin. With its electrons paired, each is taken at its usual charges, or, if it has none, at growing charges of both signs, up to one that is too great for it, and beyond 4 only as far as its ions' full charges lead. Unpaired electrons are tried where one of those states has a level for them. A listed state needn't be the defect's stable one anywhere in the gap, and at a high charge may include carriers that the host traps beside it. The supercell has 50 atoms, and its images lie 9.7 Å apart. There, at one mean-value k-point, away from Γ, VASP relaxed 134 defect structures with PBEsol, and then, with r²SCAN, each defect's best at each charge that it held. A relaxation stops, often at its first step in the second functional, once it is predicted to gain under 4 meV more in the first or 8 meV in the second, and that gain is counted. One that runs out of steps may have up to 50 meV left. The size correction (after Kumagai and Oba) uses a static permittivity of 6.2 to 11.4 by axis.", "p-type limit: not settled, since the atoms didn't settle around one form of interstitial B (3+) and B on Se (5+) and the whole cell rearranged around B on O (5+), which might pin first. The structures that did settle put it at −0.44 eV or more, counted from the valence-band top into the gap. Only with the Fermi level at that value would interstitial Y (3+) cost nothing. This is with chemical potentials, counted from the elements at 0 K, of −5.51 eV for Y, −1.42 eV for B, −3.32 eV for O and 0.00 eV for Se, in equilibrium with elemental Se, solid YB₃O₆ (structure by analogy) and solid YBO₃ from the Materials Project. The limit depends on how stable solid YB₃O₆ really is, for which only a predicted structure was used.", "In that growth, with the Fermi level at the valence-band top, the formation energies, in the order in which the donors would pin it, are 1.31 eV for interstitial Y (3+), 0.99 eV for the Se vacancy (2+), 2.23 eV for interstitial B (3+), 2.46 eV for B on O (3+), 3.79 eV for B on Se (4+, spin 1/2), 3.09 eV for Y on O (3+), 5.27 eV for Y on O (5+), 5.24 eV for Y on Se (4+, spin 1/2), 2.62 eV for interstitial Y (2+, spin 1/2), 4.18 eV for B on Se (3+), 2.80 eV for interstitial B (2+, spin 1/2), 2.84 eV for B on O (2+, spin 1/2), 5.64 eV for Y on Se (3+), 3.87 eV for Y on O (2+, spin 1/2), 2.01 eV for Se on Y (+), 2.53 eV for the Se vacancy (+, spin 1/2), 5.81 eV for B on Se (2+, spin 1/2), 7.12 eV for Y on Se (2+, spin 1/2), 4.00 eV for Se on B (+), 4.15 eV for B on O (+), 6.66 eV for O on Y (+, spin 1), 7.13 eV for B on Se (+, spin 1), 7.26 eV for Y on O (+, spin 1), 9.23 eV for Y on Se (+) and 10.32 eV for O on B (+). Where a defect costs more at a greater charge, by these energies it never takes that charge with the Fermi level in the gap. For the O vacancy (2+), O on Y (2+) and Y on Se (5+) there is only a rough estimate from PBEsol, by which each would pin the Fermi level later. Interstitial Y (3+) has 2 O at 2.24 to 2.28 Å and 2 Se at 2.65 Å.", "n-type limit: not settled, since the atoms didn't settle around Se on Y (5−) and the whole cell rearranged around one form of O on Y (5−), which might pin first. The structures that did settle put it at 0.39 eV or more, counted from the conduction-band bottom into the gap. With the Fermi level at that value, interstitial O (2−) costs nothing. This is with chemical potentials, counted from the elements at 0 K, of −4.25 eV for Y, −0.19 eV for B, −4.15 eV for O and −0.83 eV for Se, in equilibrium with solid Y₂Se₃ from the Materials Project, solid YBO₃ from the Materials Project and solid B₆O from the Materials Project.", "In that growth, with the Fermi level at the conduction-band bottom, the formation energies, in the order in which the acceptors would pin it, are −0.79 eV for interstitial O (2−), −0.73 eV for interstitial Se (2−), −1.05 eV for the Y vacancy (3−), −0.37 eV for O on Y (5−), 0.07 eV for Se on Y (3−), 0.74 eV for the B vacancy (3−), 1.77 eV for O on Y (4−, spin 1/2), 0.49 eV for interstitial Se (−, spin 1/2), 2.45 eV for O on Y (3−), 1.72 eV for Se on Y (2−, spin 1/2), 2.21 eV for the B vacancy (2−, spin 1/2), 4.03 eV for B on O (3−), 4.28 eV for B on Se (3−), 3.73 eV for B on O (2−, spin 1/2), 4.14 eV for B on Se (2−, spin 1/2), 4.43 eV for O on Y (2−, spin 1/2), 4.60 eV for the Se vacancy (2−), 3.28 eV for B on O (−), 3.28 eV for Se on Y (−), 4.67 eV for B on Se (−, spin 1), 9.68 eV for Y on Se (2−, spin 1/2), 6.95 eV for O on Y (−), 7.14 eV for Y on O (−), 9.62 eV for Y on Se (−, spin 1) and 11.01 eV for O on B (−). Where a defect costs more at a greater charge, by these energies it never takes that charge with the Fermi level in the gap. For a lower form of O on Y (−), a lower form of O on Y (3−), a lower form of O on B (−), O on B (3−), O on B (5−), O on B (2−), a lower form of Y on O (−), a lower form of Y on Se (−, spin 1) and Y on Se (3−) there is only a rough estimate from PBEsol, by which each would pin the Fermi level later. Interstitial O (2−) has 2 B at 1.42 Å, and 2 B atoms have moved 1.4 Å towards it.", "O on Y (3+), O on B (3+), O on B (2+), Se on Y (3+), Se on Y (2+), Se on B (3+), Se on B (2+), Y on O (4+) and the Y vacancy (2−) are left out, since each doesn't hold that charge here, and takes electrons from the valence band or from distant atoms. The Se vacancy (−), Y on O (3−) and Y on O (2−) are left out, since each doesn't hold that charge here, and gives electrons to the conduction band or to distant atoms. Whether a defect holds a charge was tested only in PBEsol or r²SCAN, so a state that is left out might be held with the Fermi level between r²SCAN's band edge and HSE06's. A hole or an electron in a wide orbital that is made of a band's own states is taken to move with that band's edge from r²SCAN to HSE06. The formation energies above include that change, which is 0.41 eV for the Se vacancy (2−) and 0.21 eV for Y on Se (2−, spin 1/2)."]}, "run_times": {"this_property": ["Our DFT code, r²SCAN single point (10 atoms, 48 k-points): 8 s on 4 vCPUs (AMD EPYC).", "Our DFT code, HSE06 single point with band energies (10 atoms, 48 k-points, bands at 2 k-points): 8.1 min on 16 vCPUs (AMD EPYC).", "Our DFT code, r²SCAN single point with band energies (10 atoms, 105 k-points, bands at 4 k-points): 11 s on 4 vCPUs (AMD EPYC).", "Our DFT code, r²SCAN DFPT Γ-point phonons, permittivity and Born charges with their ground state (10 atoms, 48 k-points, further k-points of its own for the field's response): 30 s on 16 vCPUs (AMD EPYC).", "pydefect, finite-size charge corrections, 196 runs: 2 to 5 s each on 4 vCPUs, summing to 8.2 min.", "Our DFT code, r²SCAN DFPT permittivity and Born charges with their ground state (10 atoms, 48 k-points, further k-points of its own for the field's response): 17 s on 16 vCPUs (AMD EPYC).", "Our DFT code, RPA@r²SCAN dielectric matrix at one q-point with its ground state (10 atoms, 6 k-points, 810 empty bands, 150 eV screening cutoff): 30 s on 16 vCPUs (AMD EPYC).", "Our DFT code, DD-RSH-CAM single point (10 atoms, 48 k-points): 9.9 min on 16 vCPUs (AMD EPYC).", "Our DFT code, DD-RSH-CAM's screened stand-in single point with band energies (10 atoms, 48 k-points, bands at 2 k-points): 11 min on 16 vCPUs (AMD EPYC).", "Its runs, timed or not, include those on the perfect crystal, and any on an element, but not those behind its hull of competing phases."]}}